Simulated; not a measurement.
{"formula": "CsBiF4", "space_group": "Cmcm", "property": "refractive index and optical absorption", "method": {"name": "r²SCAN with spin–orbit coupling, by independent particles, with the shift that would give HSE06's gap without the coupling, and without excitons, local fields or phonons", "program": "dft", "known_error": "In our tests it missed 15 measured gaps of compounds of Tl, Pb or Bi by 0.4 eV on average, mostly too low, and eight refractive indices were 4% too high."}, "notes": ["Each transition is smeared by 0.1 eV, which limits how well an onset is placed.", "The remaining notes are on the crystal's structure and ground state.", "Without spin–orbit coupling, the gap in r²SCAN of a compound of Pb, Bi or Po can be far wider than the real one, as it is in PbTe and Bi₂Te₃.", "With spin–orbit coupling a gap in r²SCAN is usually too narrow, so it needn't be nearer the real one than the gap without."], "structure": {"cell": {"a": 4.571, "b": 17.946, "c": 6.974}, "sites": [["Cs", "4c", 0, 0.3232, 0.25], ["Bi", "4c", 0, 0.0874, 0.25], ["F", "4a", 0, 0, 0], ["F", "4c", 0, 0.599, 0.25], ["F", "8f", 0, 0.1749, 0.0361]], "relaxed_in": "r²SCAN", "starting_structure": "a calculated one from the Alexandria database"}, "values": {"refractive_index_at_long_wavelengths": 1.61, "electronic_permittivity": 2.59, "refractive_index_at_589_nm": 1.65, "refractive_index_at_589_nm_by_polarisation": {"along a": 1.67, "along b": 1.62, "along c": 1.65}, "birefringence_at_long_wavelengths": 0.028, "birefringence_at_589_nm": 0.044, "abbe_number": 20, "onset_of_direct_absorption_at_1_per_μm_eV": 3.64, "onset_above_band_gap_eV": 0.0, "onset_of_direct_absorption_at_10_per_μm_eV": 4.88, "direct_absorption_at_589_nm_per_μm": 0, "efficiency_of_an_ideal_solar_cell_0.5_μm_thick_by_direct_absorption_percent": 0.7}, "ground_state": {"method": "r²SCAN", "program": "dft", "energy_above_hull_meV_per_atom": 43, "magnetic_order": "none"}, "notes_on_the_results": {"notes": ["Every transition is moved up by 0.71 eV, which without the coupling would make the least direct gap 4.66 eV, as in HSE06. The coupling narrows r²SCAN's least direct gap by 1.02 eV, to 2.94 eV, which the shift makes 3.64 eV. It narrows r²SCAN's band gap by 1.02 eV, and the same change turns the 4.66 eV in HSE06 into 3.64 eV.", "All polarisations reach 1 per μm together, at 3.64 eV.", "Up to 11 eV, the mean ε₂, smoothed by 0.1 eV, has peaks of 1.8 at 6.6 eV, 1.9 at 7.5 eV and 1.8 at 9.6 eV.", "Without the coupling, by the same functional and shift, absorption would reach 1 per μm at 4.66 eV, which is at its band gap of 4.66 eV; the spread between polarisations would be 1.04 eV; the index at 589 nm would be 1.60; the Abbe number would be 31.9; a film's efficiency would be 0.0%.", "The remaining notes are on the crystal's structure and ground state.", "The crystal lies 43 meV per atom above another structure of this formula, one built by analogy with a form of TlSbF₄, in space group P2_1/c."]}, "run_times": {"this_property": ["r²SCAN single point (12 atoms, 36 k-points): 6 s on 4 vCPUs (AMD EPYC).", "HSE06 single point with band energies (12 atoms, 36 k-points, bands at 1 k-point): 9 s on 16 vCPUs (AMD EPYC).", "r²SCAN+SOC single point with band energies (12 atoms, 36 k-points, with a search for the band edges over many further k-points): 14 s on 16 vCPUs (AMD EPYC).", "r²SCAN+SOC single point with independent-particle optics (12 atoms, 135 k-points, 3,645-point k-mesh for the optics, 210 bands): 8.1 min on 16 vCPUs (AMD EPYC).", "r²SCAN single point with independent-particle optics (12 atoms, 135 k-points, 3,645-point k-mesh for the optics, 105 bands): 73 s on 16 vCPUs (AMD EPYC).", "r²SCAN single point with independent-particle optics (12 atoms, 60 k-points, 30-point k-mesh for the optics, 105 bands, k·p interpolation between the k-points): 36 s on 4 vCPUs (AMD EPYC).", "Together these used 2.6 vCPU-hours."]}}